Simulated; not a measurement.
{"material": "amorphous SiO₂/largely crystalline HfO₂ with an oxide layer of 50% Ba and 50% Yb", "family": "dipole layers between amorphous silica and largely crystalline hafnia", "design": {"dopant": "Ba", "codopant": "Yb", "share": 50}, "added_cations_1e14_per_cm2": {"Ba": 3.63, "Yb": 3.63}, "method": "Learned potentials made this structure. NEP89 quenched the two films, and PET-MAD relaxed them, and then, with every mass set to 25 u, melted the middle of the stack at 5000 K, held it at 3200 K for 4.5 ps, cooled it to 1400 K in 9 ps and then to 100 K, and relaxed it. r²SCAN in VASP at 420 eV (PAW, Γ point, dipole correction) then relaxed it for up to 12 steps, towards 0.12 eV/Å. Atoms tagged 0 stayed where the potentials put them, and those tagged 2 moved as one body. A threshold shift is the vacuum step of a blank, which is the same stack with a layer of HfO₂, less this stack's. The learned potential is poor for open 4f shells, so it melted Lu in place of Yb, and only the DFT relaxation tells the two apart. There Yb is trivalent, with its 4f electrons held in the core, so their levels are left out of the gap. Our DFT code has no PAW file of Eu, Gd or Yb with 4f in the core, so VASP calculated these cells. The undoped ones are our DFT code's.", "check_against_measurements": "This method missed its check: for six elements, differences between mean shifts were 0.32 V off, where 0.25 was allowed and predicting no change gives 0.44. That supports a large change's direction, and not its size. The other quantities are unchecked. No measured shift was compared for Ba. No measured shift was compared for Yb.", "limits": "There is no silicon channel, gate metal or fixed charge, and the layer was put at the interface by hand. The potentials have no explicit long-range electrostatics. PET-MAD's energies favour large dipoles more than r²SCAN's do, so it probably exaggerates differences between layers. The slab's free faces can set its gap. The melt's height is fixed by an assumed volume for each oxide, which the added thickness mostly repeats.", "note": "This is one small glass. Its step scatters from glass to glass by 0.6 to 1.2 V, depending on the layer, so only the mean of many is a prediction. A state's shares are of its weight inside VASP's PAW spheres, and another division would give other shares.", "zero_of_the_shifts": "The blank only adds HfO₂ to HfO₂, which should shift nothing, yet its vacuum step lies 0.26 ± 0.05 V from that of the stack with no layer, for an unknown cause. So the zero of these shifts is unsure by about that much, and those from the blank were mostly more negative than the measured ones.", "threshold_shift_of_all_cells_V": {"mean": -0.922, "standard_error": 0.08, "cells": 127, "mean_from_the_stack_with_no_layer": -0.654}, "r2SCAN": {"vacuum_step_hafnia_less_silica_eV": -0.255, "slab_gap_eV": 4.335, "highest_filled_state_shares": {"O": 0.87, "Si": 0.0, "Hf": 0.0, "Yb": 0.12, "Ba": 0.01}, "lowest_empty_state_shares": {"O": 0.52, "Si": 0.33, "Hf": 0.04, "Yb": 0.07, "Ba": 0.04}, "threshold_shift_V": -1.371, "largest_force_left_eV_per_angstrom": 0.13, "dopants": {"Ba": {"effective_coordination_number": 5.05, "oxygen_bond_angstrom": 2.701, "share_of_its_oxygens_on_Si": 0.6, "share_of_its_oxygens_on_Hf": 0.5}, "Yb": {"effective_coordination_number": 4.97, "oxygen_bond_angstrom": 2.164, "share_of_its_oxygens_on_Si": 0.5, "share_of_its_oxygens_on_Hf": 0.44}}, "Si_O_Si_bridges": 41, "oxygens_on_one_Si": 14, "O_O_bonds": 0}, "structure_from_the_learned_potentials": {"cell_angstrom": [10.5, 10.5, 30.0], "elements": "O O O Si O Si Si Si O O O O O O Si O Si Si O O O O O O Si O Si O O Si Si Si O Si O O O Si Si O O O O O O O O Si O O O Si O Si O O O O O O Si O Si O Si O Si O Si O Si O O O O O O O Hf O O O O O O Hf Hf Hf O Hf O Hf O O Hf O O O O O O O O O O Hf O O Hf O O O O Hf O Hf Hf O O O O Hf O Hf O O Hf O O O Hf Hf O O Hf Hf Hf Hf O Hf Hf O O Hf O O O O O O Yb Ba O O O Yb Yb Ba Yb O Ba Ba", "tags": "101000111111111001111000110001010101111100111011101011100000001001110000112112112122122211111222121211211222112211112222212112211111212222212221111111111111111111", "positions_angstrom": [[7.019, 5.717, 10.715], [4.009, 0.845, 6.045], [2.255, 9.125, 12.923], [4.506, 9.771, 6.16], [3.148, 3.468, 6.512], [2.521, 4.906, 7.108], [3.324, 4.951, 10.08], [8.26, 3.097, 9.217], [6.357, 7.572, 14.626], [9.706, 5.535, 11.287], [8.133, 8.125, 12.754], [10.263, 9.49, 12.306], [1.843, 5.044, 10.758], [8.377, 7.73, 20.672], [4.092, 9.621, 16.768], [4.399, 2.02, 8.405], [7.486, 9.611, 6.351], [5.246, 2.614, 9.633], [8.26, 9.386, 15.15], [5.216, 10.417, 12.693], [7.769, 0.034, 11.707], [7.993, 0.663, 6.21], [10.472, 0.589, 6.594], [8.596, 8.468, 5.937], [6.121, 0.174, 11.401], [4.287, 6.011, 10.767], [9.773, 7.464, 6.492], [3.448, 8.718, 5.448], [9.188, 4.302, 8.622], [1.979, 10.001, 14.384], [3.411, 1.947, 7.107], [7.914, 7.951, 14.364], [0.634, 7.739, 5.603], [8.211, 4.91, 11.47], [2.069, 1.305, 7.765], [3.393, 9.758, 15.221], [8.982, 6.875, 14.88], [8.721, 9.201, 11.75], [0.714, 5.389, 11.932], [6.638, 3.19, 8.973], [2.666, 6.396, 6.4], [0.243, 10.16, 8.99], [8.956, 8.627, 10.249], [4.111, 3.535, 10.409], [7.877, 4.713, 13.038], [9.349, 5.873, 6.42], [5.815, 9.885, 10.035], [1.026, 8.431, 12.062], [1.058, 8.216, 10.437], [8.902, 1.745, 8.488], [5.732, 1.716, 10.915], [9.834, 4.478, 7.133], [5.672, 7.814, 11.786], [6.87, 4.046, 14.194], [8.402, 3.351, 10.839], [1.863, 9.152, 7.288], [10.144, 7.732, 8.069], [6.03, 9.548, 5.578], [9.42, 3.087, 6.328], [0.948, 4.583, 7.282], [9.185, 1.55, 6.888], [3.348, 5.159, 8.466], [5.721, 6.761, 10.616], [7.209, 9.273, 7.914], [2.166, 7.961, 6.174], [1.704, 1.017, 14.015], [10.347, 8.641, 9.397], [0.795, 4.307, 13.101], [1.078, 0.036, 7.65], [4.611, 9.432, 7.757], [5.838, 8.989, 8.712], [5.655, 7.423, 9.1], [3.181, 4.527, 20.2], [3.165, 0.6, 20.526], [1.73, 4.255, 24.499], [9.938, 7.558, 17.201], [5.863, 5.922, 18.841], [4.169, 0.746, 24.549], [9.858, 0.778, 19.134], [8.638, 9.442, 18.728], [1.765, 2.508, 22.543], [0.658, 2.477, 18.954], [1.729, 0.755, 24.496], [6.982, 7.75, 24.5], [0.657, 0.741, 20.847], [5.607, 4.249, 23.026], [0.358, 4.252, 23.024], [8.275, 5.998, 24.124], [7.038, 4.738, 15.68], [7.275, 2.53, 20.42], [5.899, 9.588, 19.024], [1.896, 6.011, 20.497], [5.972, 2.496, 18.769], [4.172, 4.248, 24.55], [5.606, 0.747, 23.027], [9.42, 0.751, 24.552], [0.694, 4.199, 20.887], [1.767, 9.5, 22.542], [9.762, 0.706, 17.034], [9.422, 4.25, 24.549], [3.322, 9.716, 18.253], [0.614, 7.805, 20.922], [9.738, 2.503, 22.734], [0.642, 5.995, 18.999], [9.91, 4.427, 17.029], [8.273, 9.498, 24.125], [9.743, 9.503, 22.736], [4.49, 2.498, 22.736], [7.291, 9.483, 20.432], [8.558, 6.012, 18.833], [7.017, 6.0, 22.54], [9.741, 6.0, 22.73], [3.031, 7.686, 20.132], [4.654, 4.148, 18.869], [5.885, 7.708, 20.894], [9.908, 4.178, 19.06], [8.272, 2.5, 24.127], [4.492, 9.497, 22.734], [7.018, 9.494, 22.543], [6.981, 4.252, 24.496], [1.731, 7.749, 24.493], [4.661, 0.794, 19.108], [1.768, 5.997, 22.537], [9.832, 7.719, 19.257], [8.626, 2.48, 18.81], [4.492, 5.998, 22.734], [0.356, 0.754, 23.026], [5.857, 0.857, 20.864], [3.438, 2.438, 18.862], [5.877, 4.203, 20.837], [1.969, 9.479, 20.335], [2.039, 2.481, 20.37], [9.423, 7.748, 24.546], [8.434, 4.249, 20.593], [0.358, 7.749, 23.021], [5.61, 7.747, 23.027], [3.022, 5.997, 24.122], [3.022, 2.499, 24.125], [4.172, 7.747, 24.55], [7.19, 5.949, 20.423], [3.023, 9.496, 24.124], [7.015, 2.498, 22.544], [6.978, 0.749, 24.496], [9.788, 9.363, 16.425], [8.405, 0.727, 20.604], [0.957, 6.898, 12.609], [5.299, 4.332, 13.932], [4.037, 4.886, 17.148], [3.551, 6.779, 14.408], [0.845, 9.182, 15.191], [4.793, 7.79, 18.976], [4.007, 2.274, 13.236], [7.335, 2.504, 14.229], [4.982, 0.47, 16.911], [0.618, 9.481, 18.874], [5.012, 5.968, 15.62], [8.531, 5.856, 16.698], [7.293, 1.631, 16.627], [4.641, 8.338, 13.494], [4.688, 8.105, 16.788], [1.261, 6.111, 15.353], [9.836, 2.174, 13.371]]}, "structure_after_r2SCAN": {"cell_angstrom": [10.5, 10.5, 30.0], "elements": "O O O Si O Si Si Si O O O O O O Si O Si Si O O O O O O Si O Si O O Si Si Si O Si O O O Si Si O O O O O O O O Si O O O Si O Si O O O O O O Si O Si O Si O Si O Si O Si O O O O O O O Hf O O O O O O Hf Hf Hf O Hf O Hf O O Hf O O O O O O O O O O Hf O O Hf O O O O Hf O Hf Hf O O O O Hf O Hf O O Hf O O O Hf Hf O O Hf Hf Hf Hf O Hf Hf O O Hf O O O O O O Yb Ba O O O Yb Yb Ba Yb O Ba Ba", "tags": "101000111111111001111000110001010101111100111011101011100000001001110000112112112122122211111222121211211222112211112222212112211111212222212221111111111111111111", "positions_angstrom": [[7.078, 5.713, 10.67], [4.009, 0.845, 6.045], [2.32, 9.113, 12.781], [4.506, 9.771, 6.16], [3.148, 3.468, 6.512], [2.521, 4.906, 7.108], [3.355, 4.953, 10.084], [8.263, 3.094, 9.213], [6.401, 7.423, 14.477], [9.754, 5.481, 11.297], [8.168, 8.084, 12.645], [10.302, 9.473, 12.24], [1.88, 5.04, 10.755], [8.619, 7.611, 20.322], [4.17, 9.519, 16.565], [4.399, 2.02, 8.405], [7.486, 9.611, 6.351], [5.273, 2.614, 9.614], [8.264, 9.246, 15.06], [5.254, 10.41, 12.674], [7.795, 0.028, 11.664], [7.993, 0.663, 6.21], [10.472, 0.589, 6.594], [8.596, 8.468, 5.937], [6.161, 0.173, 11.385], [4.344, 5.989, 10.761], [9.773, 7.464, 6.492], [3.448, 8.718, 5.448], [9.188, 4.302, 8.622], [2.015, 9.94, 14.248], [3.411, 1.947, 7.107], [7.945, 7.831, 14.231], [0.634, 7.739, 5.603], [8.248, 4.881, 11.447], [2.069, 1.305, 7.765], [3.419, 9.658, 15.074], [9.016, 6.742, 14.694], [8.753, 9.21, 11.701], [0.76, 5.372, 11.941], [6.646, 3.195, 8.93], [2.666, 6.396, 6.4], [0.243, 10.16, 8.99], [8.961, 8.627, 10.203], [4.136, 3.528, 10.389], [7.87, 4.679, 12.996], [9.349, 5.873, 6.42], [5.815, 9.901, 10.016], [1.053, 8.401, 12.004], [1.084, 8.173, 10.38], [8.902, 1.745, 8.488], [5.762, 1.713, 10.884], [9.834, 4.478, 7.133], [5.73, 7.83, 11.729], [6.879, 3.914, 14.081], [8.402, 3.33, 10.819], [1.863, 9.152, 7.288], [10.144, 7.732, 8.069], [6.03, 9.548, 5.578], [9.42, 3.087, 6.328], [0.948, 4.583, 7.282], [9.185, 1.55, 6.888], [3.348, 5.159, 8.466], [5.775, 6.741, 10.597], [7.209, 9.273, 7.914], [2.166, 7.961, 6.174], [1.792, 0.977, 13.928], [10.358, 8.635, 9.388], [0.901, 4.298, 13.114], [1.078, 0.036, 7.65], [4.611, 9.432, 7.757], [5.838, 8.989, 8.712], [5.655, 7.423, 9.1], [3.421, 4.352, 19.971], [3.386, 0.475, 20.242], [1.988, 4.101, 24.135], [10.132, 7.362, 16.921], [6.175, 5.763, 18.47], [4.427, 0.592, 24.185], [10.1, 0.673, 18.785], [8.842, 9.268, 18.314], [2.023, 2.355, 22.178], [0.888, 2.338, 18.612], [1.987, 0.601, 24.131], [7.239, 7.596, 24.136], [0.895, 0.595, 20.481], [5.864, 4.096, 22.662], [0.616, 4.098, 22.66], [8.532, 5.844, 23.76], [7.054, 4.581, 15.576], [7.511, 2.376, 20.078], [6.096, 9.44, 18.689], [2.144, 5.859, 20.147], [6.175, 2.35, 18.469], [4.429, 4.094, 24.186], [5.864, 0.594, 22.663], [9.677, 0.597, 24.187], [0.916, 4.057, 20.53], [2.025, 9.346, 22.177], [9.957, 0.611, 16.704], [9.68, 4.096, 24.185], [3.448, 9.603, 18.063], [0.871, 7.635, 20.566], [9.996, 2.349, 22.37], [0.908, 5.827, 18.632], [10.042, 4.267, 16.703], [8.531, 9.344, 23.761], [10.001, 9.349, 22.372], [4.748, 2.344, 22.372], [7.518, 9.332, 20.071], [8.852, 5.837, 18.591], [7.274, 5.847, 22.176], [9.999, 5.847, 22.366], [3.263, 7.524, 19.799], [4.868, 4.014, 18.631], [6.138, 7.544, 20.537], [10.126, 4.026, 18.752], [8.53, 2.346, 23.762], [4.749, 9.343, 22.369], [7.275, 9.341, 22.178], [7.239, 4.098, 24.132], [1.989, 7.595, 24.129], [4.866, 0.664, 18.846], [2.025, 5.843, 22.173], [10.088, 7.547, 18.943], [8.85, 2.347, 18.492], [4.749, 5.844, 22.369], [0.613, 0.6, 22.662], [6.107, 0.701, 20.528], [3.669, 2.315, 18.574], [6.112, 4.073, 20.483], [2.205, 9.342, 19.968], [2.259, 2.339, 20.044], [9.681, 7.594, 24.182], [8.66, 4.08, 20.284], [0.616, 7.595, 22.657], [5.867, 7.594, 22.662], [3.28, 5.843, 23.758], [3.279, 2.346, 23.761], [4.429, 7.593, 24.186], [7.449, 5.802, 20.098], [3.28, 9.343, 23.76], [7.273, 2.345, 22.179], [7.236, 0.595, 24.132], [9.829, 9.211, 16.277], [8.634, 0.558, 20.214], [0.988, 6.888, 12.583], [5.307, 4.206, 13.833], [4.073, 4.939, 17.073], [3.644, 6.683, 14.245], [0.868, 9.103, 14.997], [5.028, 7.596, 18.666], [3.962, 2.246, 13.043], [7.365, 2.385, 14.07], [5.07, 0.359, 16.677], [0.799, 9.328, 18.54], [5.088, 5.859, 15.446], [8.62, 5.694, 16.481], [7.404, 1.358, 16.364], [4.672, 8.299, 13.423], [4.775, 8.014, 16.53], [1.417, 6.033, 15.385], [10.029, 2.247, 13.731]]}, "run_times": ["melt and quench of 2 cells with the learned potential PET-MAD, 64 runs (162 atoms): 2,030 to 5,521 s each on 4 vCPUs (AMD EPYC, Intel Xeon).", "r²SCAN relaxation in VASP, 128 runs (162 atoms): 865 to 6,816 s each on 16 vCPUs (AMD EPYC, Intel Xeon).", "HSE06 single point in VASP, 4 runs (162 atoms): 1,138 to 2,024 s each on 16 vCPUs (AMD EPYC, Intel Xeon)."]}